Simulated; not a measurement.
{"formula": "SrIr", "space_group": "P6_3/mmc", "property": "electric field gradients and quadrupole couplings", "method": {"name": "r²SCAN", "program": "dft", "known_error": "These runs use's own PAW data, which differ from the ground state's."}, "notes": ["The gradients are for atoms at rest. Vzz is the tensor's principal value of largest size. A coupling is the size of eQVzz/h, for the isotope's tabulated quadrupole moment Q (Stone, IAEA, INDC(NDS)-0833, 2021).", "Spin–orbit coupling is left out, which can move the gradients at and beside Ir. In our tests it moved some heavy elements' by next to nothing, and Bi's in Bi₂Se₃ by over half."], "caution": "Some of these results are doubtful; see the notes after them.", "structure": {"cell": {"a": 5.133, "c": 4.816}, "sites": [["Sr", "2c", "1/3", "2/3", 0.25], ["Ir", "2a", 0, 0, 0]], "relaxed_in": "r²SCAN", "starting_structure": "a calculated one from the Alexandria database"}, "values": {"sites": {"Sr": {"Vzz_1e21_V_per_m2": 6.43, "asymmetry": 0.0, "isotope": "87Sr", "quadrupole_coupling_size_MHz": 47.4, "highest_NQR_line_MHz": 7.9}, "Ir": {"Vzz_1e21_V_per_m2": 21.6, "asymmetry": 0.0, "Vzz_axis": "along c (towards a neighbouring Ir)", "isotope": "191Ir", "quadrupole_coupling_size_MHz": 426, "highest_NQR_line_MHz": 213}}}, "ground_state": {"method": "r²SCAN", "program": "dft", "energy_above_hull_meV_per_atom": 0, "magnetic_order": "none"}, "notes_on_the_results": {"notes": ["By Löwdin's projections in the DFT code, Ir's d orbitals hold 8.06 electrons, and dxy + dx²−y² − (dxz + dyz)/2 − dz² is +0.59, with z along the axis of Vzz. These counts move charge from anions to cations, so they compare only between sites with like neighbours, and to about 0.03 electron. A positive imbalance makes Vzz more positive, but uneven p orbitals, which aren't counted, often outweigh it.", "The gradient at Ir is less sure than the known error says.", "At Sr, a coarser mesh of k-points may change the gradient by up to a quarter, or by 0.04 × 10²¹ V/m² where it is small."]}, "run_times": {"this_property": ["r²SCAN single point with electric field gradients (4 atoms, 11,132 k-points): 93 s on 4 vCPUs (Intel Xeon).", "r²SCAN single point with electric field gradients on a coarser k-mesh as a check (4 atoms, 4,352 k-points): 24 s on 4 vCPUs (Intel Xeon).", "r²SCAN single point (4 atoms, 2,366 k-points): 18 s on 4 vCPUs (AMD EPYC).", "Together these used 9.0 vCPU-minutes."]}}